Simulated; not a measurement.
{"formula": "BaAgAsS3", "space_group": "C2/m", "property": "effective masses", "method": {"name": "r²SCAN+rVV10 without spin–orbit coupling or phonons, as the bare bands' conductivity masses, averaged over each edge's carriers at 300 K", "program": "The DFT code and BoltzTraP2 26.3.1", "known_error": "In our tests against HSE06 with spin–orbit coupling, r²SCAN's mean masses were 8% off for the electrons of 12 semiconductors and 13% off for the holes of nine, which were mostly too light."}, "notes": ["A carrier's mass is the harmonic mean over directions.", "The distance to the next band is the least at one k-point, among the states within 0.1 eV of the edge.", "Coordinates of k are in the reciprocal axes of the conventional cell.", "The remaining notes are on the crystal's structure and ground state.", "r²SCAN+rVV10 puts Cu's and Ag's filled d levels too high, so such a compound's gap is typically 0.6 to 1.1 eV too narrow, and can close."], "values": {"electron_mass_mₑ": 0.58, "electron_masses_by_direction_mₑ": {"along b": 0.35, "at 6° from the normal to the bc plane": 0.72, "at 6° from c": 1.1}, "electron_density_of_states_mass_mₑ": 0.65, "effective_density_of_conduction_states_at_300_K_per_cm3": 1.3e+19, "conduction_bottom_at": "zone-boundary point k = (1, 0, 0)", "distance_to_the_next_conduction_band_eV": 0.35, "hole_mass_mₑ": 1.3, "hole_masses_by_direction_mₑ": {"at 2° from c": 1.0, "along b": 1.4, "at 2° from the normal to the bc plane": 1.7}, "hole_density_of_states_mass_mₑ": 2.5, "effective_density_of_valence_states_at_300_K_per_cm3": 1e+20, "valence_top_at": "near k = (0, 0.37, 0)", "distance_to_the_next_valence_band_eV": 0.14}, "structure": {"cell": {"a": 10.312, "b": 7.366, "c": 8.525, "beta": 112.69}, "sites": [["Ag", "4g", 0, 0.1975, 0], ["Ba", "4i", 0.2067, 0, 0.6695], ["As", "4i", 0.404, 0, 0.3109], ["S", "4i", 0.242, 0, 0.0547], ["S", "8j", 0.0412, 0.2549, 0.303]], "relaxed_in": "r²SCAN+rVV10", "starting_structure": "a calculated one from the Alexandria database"}, "ground_state": {"method": "r²SCAN+rVV10", "program": "dft", "energy_above_hull_meV_per_atom": 61, "magnetic_order": "none"}, "run_times": {"this_property": ["r²SCAN+rVV10 single point with band energies, 6 runs (12 atoms, 36 k-points): from 9 s (bands at 57 k-points) to 38 s (bands at 320 k-points) on 16 vCPUs, summing to 1.8 min.", "r²SCAN+rVV10 single point with band energies (12 atoms, 36 k-points, bands at 1 k-point): 11 s on 4 vCPUs (AMD EPYC).", "BoltzTraP2, band interpolation and Boltzmann transport (12 atoms, 4 bands, 702 irreducible k-points): 35 s on 4 vCPUs (AMD EPYC).", "Together these used 32 vCPU-minutes."]}}